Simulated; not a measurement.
{"formula": "CoRuIr", "space_group": "Cmcm", "property": "a calculation that gave no result", "of": {"calculation": "magnetocrystalline anisotropy", "settings": {"functional": "r2SCAN", "self-consistent": false}}, "method": {"name": "magnetocrystalline anisotropy, for the crystal as relaxed in r²SCAN", "program": "dft"}, "notes": ["The remaining notes are on the crystal's structure and ground state.", "r²SCAN puts the magnetic metals Cr, Fe and Co too low in energy beside many of their compounds, so one that has been made can seem unstable, most of all where that element is among its competing phases.", "r²SCAN can give a metal moments that are too large, or that the real one lacks, and can choose the wrong order."], "structure": {"cell": {"a": 2.677, "b": 13.66, "c": 4.261}, "sites": [["Co", "4c", 0, 0.2232, 0.25], ["Ru", "4c", 0, 0.5587, 0.25], ["Ir", "4c", 0, 0.8846, 0.25]], "relaxed_in": "r²SCAN", "starting_structure": "a calculated one from the Alexandria database"}, "ground_state": {"method": "r²SCAN", "program": "dft", "energy_above_hull_meV_per_atom": 86, "magnetic_order": "antiferromagnetic"}, "notes_on_the_results": {"notes": ["The anisotropy is not settled, since the finest k-mesh gives K = 0.94 MJ/m³, but only to within about 0.44. Spin–orbit coupling is added to the collinear state by second variation. In r²SCAN the spin moments within atomic spheres are Co ±1.94, Ru ±0.05, Ir ±0.26 μB. The finest k-mesh has 6,480 points, with 94 empty bands and a smearing of 0.1 eV."]}, "run_times": {"this_calculation": ["r²SCAN single point with force-theorem magnetic anisotropy, 3 runs (12 atoms, 240 k-points, spin-polarised): from 58 s to 11 min (6,480-point k-mesh for the non-self-consistent bands) on 16 vCPUs (Intel Xeon), summing to 16 min.", "pymatgen, Ewald sums of magnetic dipoles: 1 s on 4 vCPUs (AMD EPYC).", "Together these used 4.2 vCPU-hours."]}}